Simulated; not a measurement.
{"formula": "GaBr2", "space_group": "Pnna", "property": "surface energy and band edges", "of": {"face": "(1 0 1)", "termination": "Ga, with Br at 0.47 Å beneath it as cut"}, "method": {"name": "r²SCAN+rVV10 on a slab, with HSE06 for the band edges that are marked so", "program": "dft", "known_error": "In our tests on ten faces, ionisation energies were on average 0.4 eV off in HSE06 and 0.8 in r²SCAN, and up to 1.1 and 1.7 too low (MgO), and seven faces' affinities 0.3 and 0.4 eV off on average, and up to 0.9 and 1.2; the surface energy is untested."}, "notes": ["The cut breaks 9.8 Ga–Br (3.37 to 3.42 Å) bonds per nm², for the two new faces together.", "The slab is bare and stoichiometric. A learned potential (PET-OMat) chose its cut and starting positions, from which r²SCAN+rVV10 relaxed it, with its middle held. A reconstruction may have been missed.", "The remaining notes are on the crystal's structure and ground state.", "The gap of a halide in r²SCAN+rVV10 is typically 25 to 35% too narrow, by our tests."], "caution": "The crystal's structure or ground state is in some doubt; see the notes after the results.", "values": {"surface_energy_J_per_m2": 0.14, "ionisation_energy_eV": 6.46, "electron_affinity_eV": 3.34, "ionisation_energy_hse06_eV": 6.7, "electron_affinity_hse06_eV": 2.99, "gap_at_face_eV": 3.12, "tensile_surface_stress_averaged_over_directions_N_per_m": 0.0, "outer_atoms_move_out_from_slab_middle_A": {"Ga": -0.22}}, "structure": {"cell": {"a": 7.51, "b": 9.819, "c": 9.962}, "sites": [["Ga", "4c", 0.25, 0, 0.1808], ["Ga", "4d", 0.6422, 0.25, 0.25], ["Br", "8e", 0.0013, 0.0458, 0.3153], ["Br", "8e", 0.1635, 0.6859, 0.4512]], "relaxed_in": "r²SCAN+rVV10", "starting_structure": "a calculated one from the Materials Project", "slab": {"atoms": 72, "thickness_A": 18.0, "surface_cell": {"a": 9.82, "b": 12.48, "gamma": 90.0}}}, "ground_state": {"method": "r²SCAN+rVV10", "program": "dft", "energy_above_hull_meV_per_atom": 21, "magnetic_order": "none"}, "notes_on_the_results": {"notes": ["The remaining notes are on the crystal's structure and ground state.", "The crystal lies 21 meV per atom above another structure of this formula, one from Alexandria in space group C2/m."]}, "run_times": {"this_property": ["The learned potential PET-OMat, first guess at the structure, which DFT may not use (24 atoms): 12 s on 4 vCPUs (AMD EPYC).", "The learned potential PET-OMat, screening and relaxations of candidate slabs, 3 runs (at most 128 atoms): from 94 s (1 face) to 6.6 min (14 faces) on 16 vCPUs, summing to 10 min.", "r²SCAN+rVV10 relaxation in a fixed cell, 6 runs (cell with vacuum): from 30 s (72 atoms, 6 k-points, 4 steps) to 48 s (48 atoms, 4 k-points, 6 steps) on 16 vCPUs (AMD EPYC), summing to 3.7 min.", "r²SCAN+rVV10 single point, 10 runs: from 9 s (24 atoms, 36 k-points) to 32 s (72 atoms, 6 k-points, cell with vacuum) on 16 vCPUs (AMD EPYC), summing to 3.2 min.", "r²SCAN+rVV10 single point, 2 runs (24 atoms): 17 s (3×3×3 k-mesh) and 21 s (30 k-points) on 4 vCPUs (AMD EPYC).", "r²SCAN+rVV10 single point with band energies, 4 runs: from 7 s (24 atoms, 3×3×3 k-mesh, bands at 1 k-point) to 96 s (72 atoms, 9 k-points, bands at 14 k-points, cell with vacuum) on 16 vCPUs (AMD EPYC), summing to 4.0 min.", "r²SCAN+rVV10 single point with band energies (24 atoms, 8 k-points, bands at 1 k-point): 11 s on 4 vCPUs (AMD EPYC).", "HSE06 single point with band energies (24 atoms, 8 k-points, bands at 3 k-points): 18 s on 32 vCPUs (AMD EPYC).", "HSE06 single point, 3 runs (48 atoms, cell with vacuum): from 58 s (2 k-points) to 94 s (4 k-points) on 16 vCPUs (AMD EPYC), summing to 3.7 min.", "Together these used 6.8 vCPU-hours.", "These runs were for 3 cuts of its faces together."]}}